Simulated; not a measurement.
{"formula": "ScRu4Sn6", "space_group": "I-42m", "property": "relaxed structure and formation energy", "method": {"name": "r²SCAN", "program": "dft", "known_error": "On alloys and other crystals with few anions or none in our tests, it missed measured formation enthalpies by 0.05 eV per atom and volumes by 1.5% on average. Its competing phases and elements may have used any of our builds. Put on one zero, their energies agreed within 0.13 meV per atom in nine of ten, but about one magnetic run in fifty ended in another state."}, "notes": ["A learned potential took the relaxation's first steps, and DFT finished it. No distortion of lower symmetry was looked for, except any that an order of spins or orbitals brings, so the crystal may be unstable against one.", "The values with spin–orbit coupling rest on a further run, with no atom moved. All the others leave it out.", "The hull is built from a list of measured and predicted phases of these elements, in the same method. Most of those were relaxed by a learned potential and then loosely by DFT, which in a few left the potential's cell as it was.", "In our tests the cohesive energies of 22 transition metals missed by 0.4 eV per atom on average, and a compound carries its elements' errors in proportion.", "The states at the Fermi level are averaged over about 0.1 eV.", "A label such as Sn1 counts that element's sites, in the structure's order.", "The formation energy is relative to hcp Sc (ferromagnetic in r²SCAN, unlike the real metal; the moments lower that metal by about 40 meV per Sc atom), hcp Ru and grey Sn.", "Our list of phases has no other structure of this formula, so none was compared.", "r²SCAN puts grey tin, the reference for Sn, about 0.1 eV per atom too far below white tin, the metal (against the real difference in Mehl et al., arXiv:2010.07168). So a metal's formation energy can be about 0.1 eV too high for each Sn atom, as our fit to measured intermetallics also finds, with a wide scatter. That changes its energy above the hull only where elemental Sn is a competing phase."], "values": {"formation_energy_eV_per_atom": -0.252, "energy_above_hull_meV_per_atom": 58, "cohesive_energy_eV_per_atom": 4.69, "band_gap_eV": 0.0, "states_at_fermi_level_per_eV_per_atom": 0.65, "unenhanced_sommerfeld_coefficient_mJ_per_K2_per_mol_of_atoms": 1.54, "density_g_per_cm3": 8.47, "volume_Å3_per_atom": 20.69, "magnetic_order": "none", "formation_energy_with_spin_orbit_eV_per_atom": -0.25, "band_gap_with_spin_orbit_eV": 0.0, "states_at_fermi_level_with_spin_orbit_per_eV_per_atom": 0.66, "dimensions_of_bonding": 3, "is_polar": false, "nearest_neighbours_Å": {"Ru–Sn": 2.57, "Sc–Ru": 3.2}, "neighbours": {"Sc": "4 Ru at 3.20 Å and 12 Sn (4 at 3.28, 4 at 3.41 and 4 at 3.79 Å)", "Ru": "6 Sn at 2.57 to 2.79 Å, 2 Ru at 2.83 Å and 1 Sc at 3.20 Å", "Sn1": "4 Ru at 2.62 Å, 4 Sn at 3.26 Å and 2 Sc at 3.41 Å", "Sn2": "4 Ru (1 at 2.57, 2 at 2.71 and 1 at 2.79 Å), 3 Sn (2 at 3.26 and 1 at 3.27 Å) and 2 Sc at 3.28 and 3.79 Å [4 more Sn at 3.67 Å]"}, "lowest_mixture_of_other_formulas": [{"formula": "Ru3Sn7", "space_group": "Im-3m", "share_of_atoms": 0.579, "formation_energy_eV_per_atom": -0.166, "structure_is_from": "the Materials Project"}, {"formula": "ScRu3Sn2", "space_group": "P-3m1", "share_of_atoms": 0.297, "formation_energy_eV_per_atom": -0.445, "structure_is_by_analogy": true}, {"formula": "ScRuSn", "space_group": "I4/mmm", "share_of_atoms": 0.124, "formation_energy_eV_per_atom": -0.657, "structure_is_from": "OQMD"}], "energy_above_that_mixture_meV_per_atom": 58}, "structure": {"cell": {"a": 6.817, "c": 9.796}, "sites": [["Sc", "2a", 0, 0, 0], ["Ru", "8i", 0.1775, 0.1775, 0.4248], ["Sn", "4c", 0, 0.5, 0], ["Sn", "8i", 0.1695, 0.1695, 0.7098]], "relaxed_in": "r²SCAN", "before_relaxation": {"source": "a calculated one from the Alexandria database", "space_group": "I-42m", "cell": {"a": 6.859, "c": 9.881}, "sites": [["Sc", "2a", 0, 0, 0], ["Ru", "8i", 0.1769, 0.1769, 0.425], ["Sn", "4c", 0, 0.5, 0], ["Sn", "8i", 0.1706, 0.1706, 0.7101]]}}, "notes_on_the_results": {"notes": ["The relaxed crystal is itself among the listed phases, one built by analogy with a form of YRu₄Sn₆.", "No lower state came from starting with parallel or opposed spins."]}, "run_times": {"relaxation_and_ground_state": ["The learned potential PET-MAD, first guess at the structure, which DFT may not use (11 atoms): 9 s on 4 vCPUs (AMD EPYC).", "r²SCAN single point, 8 runs (11 atoms): from 9 s (5×5×5 k-mesh, light settings) to 39 s (75 k-points, spin-polarised) on 4 vCPUs, summing to 2.5 min.", "r²SCAN single point, 4 runs (spin-polarised, light settings): from 17 s to 23 s (both of those: 22 atoms, 72 k-points) on 16 vCPUs, summing to 81 s.", "r²SCAN relaxation (11 atoms, 200 k-points, 5 steps): 14 s on 16 vCPUs (AMD EPYC).", "r²SCAN single point with band energies (11 atoms, 200 k-points, bands at 106 k-points): 12 s on 16 vCPUs (AMD EPYC).", "r²SCAN single point with density of states (11 atoms, 75 k-points, 600-point k-mesh for the density of states): 16 s on 4 vCPUs (AMD EPYC).", "r²SCAN+SOC single point with density of states (11 atoms, 75 k-points, 600-point k-mesh for the density of states): 27 s on 16 vCPUs (AMD EPYC).", "Together these used 48 vCPU-minutes."]}}